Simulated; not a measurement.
{"formula": "La3MgNi3", "space_group": "Cmcm", "property": "plasma frequency and Fermi velocity", "method": {"name": "r²SCAN", "program": "The DFT code and BoltzTraP2 26.3.1", "known_error": "In our tests on 28 metals, its plasma frequencies missed the measured ones by 13% in the median and were mostly too high, most of all in the magnets Fe and FeSn, at 1.7 and 2.6 times the measured."}, "notes": ["BoltzTraP2 interpolated the bands from 840 irreducible k-points. The sums over the Fermi surface are at 300 K, without spin–orbit coupling. The plasma frequency is Drude's, unscreened. All electrons are taken to have one mean free path λ, which isn't calculated. Correlations that make electrons heavier are left out."], "values": {"plasma_frequency_eV": 2.76, "rms_fermi_velocity_1e5_m_per_s": 2.83, "resistivity_times_mean_free_path_1e-16_ohm_m2": 19.6, "lowest_plasma_frequency_eV": 2.45, "highest_plasma_frequency_eV": 3.18, "resistivity_times_mean_free_path_along_best_axis_1e-16_ohm_m2": 16.2, "resistivity_times_mean_free_path_along_worst_axis_1e-16_ohm_m2": 23.5}, "structure": {"cell": {"a": 4.394, "b": 10.087, "c": 14.051}, "sites": [["La", "4c", 0, 0.016, 0.25], ["La", "8f", 0, 0.2971, 0.1062], ["Mg", "4a", 0, 0, 0], ["Ni", "4c", 0, 0.7133, 0.25], ["Ni", "8f", 0, 0.4133, 0.5916]], "relaxed_in": "r²SCAN", "starting_structure": "a calculated one from the Alexandria database"}, "ground_state": {"method": "r²SCAN", "program": "dft", "energy_above_hull_meV_per_atom": 45, "magnetic_order": "none"}, "notes_on_the_results": {"notes": ["The plasma frequency is 3.18 eV along a, 2.61 along c and 2.45 along b, with a root mean square of 2.76. On their own k-mesh, these sums have 0.81 states per eV and atom at the Fermi level.", "The resistivity times λ is 16.2 × 10⁻¹⁶ Ω m² along a, 20.5 along c and 23.5 along b, with a harmonic mean of 19.6."]}, "run_times": {"this_property": ["r²SCAN single point with band energies, 7 runs (14 atoms, 160 k-points): from 11 s (bands at 60 k-points) to 91 s (bands at 320 k-points) on 16 vCPUs, summing to 5.0 min.", "BoltzTraP2, band interpolation and Boltzmann transport, 4 runs (14 atoms, 9 bands): from 2 s (60 irreducible k-points) to 5 s (840 irreducible k-points) on 4 vCPUs (AMD EPYC), summing to 12 s.", "Together these used 82 vCPU-minutes."]}}